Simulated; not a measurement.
{"formula": "Ca8In2Al", "space_group": "Immm", "property": "relaxed structure and formation energy", "method": {"name": "r²SCAN", "program": "dft", "known_error": "On alloys and other crystals with few anions or none in our tests, it missed measured formation enthalpies by 0.05 eV per atom and volumes by 1.5% on average. Its competing phases and elements may have used any of our builds. Put on one zero, their energies agreed within 0.13 meV per atom in nine of ten, but about one magnetic run in fifty ended in another state."}, "notes": ["A learned potential took the relaxation's first steps, and DFT finished it. No distortion of lower symmetry was looked for, except any that an order of spins or orbitals brings, so the crystal may be unstable against one.", "The hull is built from a list of measured and predicted phases of these elements, in the same method. Most of those were relaxed by a learned potential and then loosely by DFT, which in a few left the potential's cell as it was.", "The states at the Fermi level are averaged over about 0.1 eV.", "A label such as Ca1 counts that element's sites, in the structure's order.", "The formation energy is relative to fcc Ca, tetragonal In and fcc Al.", "Our list of phases has no other structure of this formula, so none was compared."], "caution": "Some of these results are doubtful; see the notes after them.", "structure": {"cell": {"a": 5.521, "b": 7.691, "c": 16.869}, "sites": [["Ca", "4g", 0, 0.2626, 0], ["Ca", "4i", 0, 0, 0.1832], ["Ca", "8l", 0, 0.2337, 0.3563], ["In", "4j", 0.5, 0, 0.316], ["Al", "2b", 0, 0.5, 0.5]], "relaxed_in": "r²SCAN", "before_relaxation": {"source": "a calculated one from the Alexandria database", "space_group": "Immm", "cell": {"a": 5.551, "b": 7.748, "c": 16.756}, "sites": [["Ca", "4g", 0, 0.2632, 0], ["Ca", "4i", 0, 0, 0.1801], ["Ca", "8l", 0, 0.2344, 0.355], ["In", "4j", 0.5, 0, 0.3168], ["Al", "2b", 0, 0.5, 0.5]]}}, "values": {"formation_energy_eV_per_atom": -0.298, "energy_above_hull_meV_per_atom": 45, "cohesive_energy_eV_per_atom": 2.58, "band_gap_eV": 0.0, "states_at_fermi_level_per_eV_per_atom": 0.36, "unenhanced_sommerfeld_coefficient_mJ_per_K2_per_mol_of_atoms": 0.85, "density_g_per_cm3": 2.68, "volume_Å3_per_atom": 32.56, "magnetic_order": "ferromagnetic", "kind_of_order_is_decided_in_this_method": false, "net_moment_μB_per_formula_unit": 0.38, "dimensions_of_bonding": 3, "is_polar": false, "nearest_neighbours_Å": {"Ca–Al": 3.17, "Ca–In": 3.36, "Ca–Ca": 3.43}, "neighbours": {"Ca1": "2 Al at 3.42 Å, 2 In at 3.60 Å and 8 Ca at 3.65 to 4.04 Å", "Ca2": "8 Ca (2 at 3.43, 4 at 3.50 and 2 at 3.69 Å) and 4 In (2 at 3.56 and 2 at 3.85 Å)", "Ca3": "1 Al at 3.17 Å, 3 In (2 at 3.36 and 1 at 3.56 Å) and 6 Ca at 3.43 to 3.67 Å", "In": "12 Ca at 3.36 to 3.85 Å [anticuboctahedron]", "Al": "8 Ca (4 at 3.17 and 4 at 3.42 Å) [cube]"}, "lowest_mixture_of_other_formulas": [{"formula": "Ca8In3", "space_group": "P-1", "share_of_atoms": 0.667, "formation_energy_eV_per_atom": -0.423, "structure_is_from": "the Materials Project"}, {"formula": "Ca8Al3", "space_group": "P-1", "share_of_atoms": 0.333, "formation_energy_eV_per_atom": -0.185, "structure_is_from": "the Materials Project"}], "energy_above_that_mixture_meV_per_atom": 45}, "notes_on_the_results": {"notes": ["The magnetic order is undecided, since no order with opposed spins was tried. DFT often gives a metal weak moments that the real one lacks, so this one's may not be real."]}, "run_times": {"relaxation_and_ground_state": ["The learned potential PET-MAD, first guess at the structure, which DFT may not use (11 atoms): 11 s on 4 vCPUs (AMD EPYC).", "r²SCAN single point, 5 runs (11 atoms): from 13 s (120 k-points, light settings) to 38 s (120 k-points, spin-polarised, light settings) on 4 vCPUs (AMD EPYC), summing to 2.1 min.", "r²SCAN single point (11 atoms, 243 k-points, spin-polarised): 28 s on 16 vCPUs (AMD EPYC).", "r²SCAN relaxation (11 atoms, 120 k-points, spin-polarised, 5 steps): 32 s on 16 vCPUs (AMD EPYC).", "r²SCAN single point with band energies (11 atoms, 243 k-points, bands at 110 k-points, spin-polarised): 27 s on 16 vCPUs (AMD EPYC).", "Together these used 33 vCPU-minutes."]}}